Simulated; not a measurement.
{"formula": "Cs2Rb2CdAs2", "space_group": "R-3m", "property": "spin–orbit splittings at the band edges", "method": {"name": "r²SCAN with spin–orbit coupling", "program": "dft", "known_error": "In our tests on 11 semiconductors with no atom heavier than tellurium, r²SCAN's split-off energies were typically 5% under the measured ones (in Carrier and Wei, arXiv:cond-mat/0403409), while its gaps are usually too narrow, and its spin splittings have had only one test against measurement (Sakano et al., arXiv:1205.3005)."}, "notes": ["The bands, and so the gap, were made self-consistent with spin–orbit coupling, with no atom moved.", "The crystal has an inversion, which with time reversal keeps every level twofold, so no band's spins are split.", "Coordinates of k are in the reciprocal axes of the conventional cell."], "caution": "The crystal's structure or ground state is in some doubt; see the notes after the results.", "values": {"r²SCAN_gap_without_the_coupling_eV": 0.87, "r²SCAN_gap_with_the_coupling_eV": 0.86, "valence_top_at": "zone-boundary point k = (0.5, 0, 0.5)", "conduction_bottom_at": "Γ", "valence_spin_splitting_meV": 0, "valence_spin_splitting_coefficient_α_eV_Å": 0, "conduction_spin_splitting_meV": 0, "conduction_spin_splitting_coefficient_α_eV_Å": 0}, "structure": {"cell": {"a": 6.061, "c": 29.439}, "sites": [["Cs", "6c", 0, 0, 0.2067], ["Rb", "6c", 0, 0, 0.3841], ["Cd", "3a", 0, 0, 0], ["As", "6c", 0, 0, 0.0841]], "relaxed_in": "r²SCAN+rVV10", "starting_structure": "a calculated one from the Open Quantum Materials Database"}, "ground_state": {"method": "r²SCAN+rVV10", "program": "dft", "energy_above_hull_meV_per_atom": 0, "magnetic_order": "none"}, "notes_on_the_results": {"notes": ["Without the coupling, neither edge is a threefold level that lies clear of the other bands, so no split-off energy is given.", "The remaining notes are on the crystal's structure and ground state.", "At its size, the gap in r²SCAN+rVV10 is typically 20 to 40% too narrow, by our tests, and can be under half the real one."]}, "run_times": {"this_property": ["r²SCAN single point, 2 runs (7 atoms): 7 s (32 k-points) and 12 s (108 k-points) on 4 vCPUs (Intel Xeon).", "r²SCAN single point with band energies, 2 runs (7 atoms, 108 k-points): 16 s (bands at 9 k-points) and 31 s (bands at 49 k-points) on 4 vCPUs (Intel Xeon).", "r²SCAN+SOC single point with band energies (7 atoms, 49 k-points, with a search for the band edges over many further k-points): 13 s on 16 vCPUs (Intel Xeon).", "Together these used 7.9 vCPU-minutes."]}}